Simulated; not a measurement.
{"formula": "BaAg4In6", "space_group": "P-6m2", "property": "optical response and colour of a metal", "method": {"name": "r²SCAN", "program": "dft", "known_error": "In our tests on 21 metals, its reflectance near 633 nm missed the measured one by 4 percentage points in the median, but by 19 to 28 in copper, TiN and AuAl₂, and in an earlier test by 38 in VN."}, "notes": ["The spectrum is that of independent particles, without local fields or spin–orbit coupling. The free electrons' damping isn't calculated, but taken as 0.1 eV. The transitions between bands are smeared by 0.1 eV, and their lifetimes, which would smooth peaks and dips, are left out.", "A reflectance is a flat surface's at normal incidence, and the colour is that of its mirror reflection in daylight. They and ε are means over polarisations. The film is free-standing and has that mean ε, and the sunlight is AM1.5G. The sphere is far smaller than the wavelength, and a value for a range is a mean over photon energy.", "r²SCAN puts the filled d bands of Ag too high, so any transitions from them begin too low, in a true metal by some tenths of an eV.", "The lowest plasmon is taken as the first energy at which ε₁ rises through zero with an ε₂ under 2, or under 5 if that zero is sharp. The strongest peak of energy loss can lie far higher. Over 8 eV ε₁ often grazes zero, so the plasmon can be many eV wide, and another zero could have counted. Its energy hasn't been tested against measurement."], "values": {"unscreened_plasma_energy_of_free_electrons_eV": 4.5, "least_unscreened_plasma_energy_over_polarisations_eV": 4.15, "polarisation_of_plasmon_and_onset": "along c", "lowest_plasmon_eV": 10.17, "interband_onset_eV": null, "reflectance_percent": {"450 nm": 72, "550 nm": 75, "633 nm": 73, "650 nm": 72}, "permittivity_at_633_nm": {"ε1": -18, "ε2": 24}, "interband_ε2": {"0.5 eV": 135, "0.75 eV": 92, "1 eV": 63, "1.25 eV": 43, "1.5 eV": 32, "2 eV": 23, "3 eV": 8.7, "5 eV": 2.3}, "plasmonic_quality_−ε1/ε2_at_633_nm": 0.74, "colour_CIELAB": {"L*": 89, "a*": -1, "b*": 2, "C*": 2}, "sunlight_absorbed_by_an_opaque_piece_percent": 25, "daylight_through_a_10_nm_film_percent": 19, "width_of_hyperbolic_range_eV": 0.0, "absorption_of_a_small_sphere_in_water_um2_per_um3": {"400 to 700 nm": 12, "700 to 1350 nm": 2.9}, "mean_interband_ε2_from_800_to_2500_nm": 68}, "structure": {"cell": {"a": 8.06, "c": 4.681}, "sites": [["Ba", "1a", 0, 0, 0], ["Ag", "1c", "1/3", "2/3", 0], ["Ag", "3k", 0.7899, 0.2101, 0.5], ["In", "3j", 0.5362, 0.4638, 0], ["In", "3k", 0.2006, 0.7994, 0.5]], "relaxed_in": "r²SCAN", "starting_structure": "a calculated one from the Alexandria database"}, "ground_state": {"method": "r²SCAN", "program": "dft", "energy_above_hull_meV_per_atom": 21, "magnetic_order": "none"}, "notes_on_the_results": {"notes": ["The free electrons' plasma energy is 4.50 eV (4.1 across c and 5.1 along c). The plasmon is given for light polarised along c, where the crystal conducts best. With the transitions between bands, the lowest plasmon lies at 10.17 eV, where that polarisation's ε₁ rises through zero and ε₂, with the free electrons' part, is 0.74.", "For light polarised along c, the ε₂ of the transitions between bands is already over 1 at 0.3 eV, the lowest energy that is looked at, so no onset is given. A clear window, in which it stays under 1 just above the plasmon, is looked for only where the plasmon lies under 5 eV.", "At 633 nm, depending on the polarisation, it reflects 76% across c and 67% along c, a contrast of 9 points.", "The absorption of a small sphere of it in water has no strong, clear peak between 0.5 and 5 eV, but rises to 224 μm² per μm³ by 5 eV. The sphere's plasmon needs ε₁ near −3.5 and a small ε₂."]}, "run_times": {"this_property": ["r²SCAN single point with independent-particle optics (11 atoms, 324 k-points, 163 bands, k·p interpolation between the k-points): 1.9 min on 4 vCPUs (AMD EPYC)."]}}